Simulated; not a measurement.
{"formula": "Ca2RhCuIn", "space_group": "Imm2", "property": "plasma frequency and Fermi velocity", "method": {"name": "r²SCAN", "program": "The DFT code and BoltzTraP2 26.3.1", "known_error": "In our tests on 28 metals, its plasma frequencies missed the measured ones by 13% in the median and were mostly too high, most of all in the magnets Fe and FeSn, at 1.7 and 2.6 times the measured."}, "notes": ["BoltzTraP2 interpolated the bands from 2158 irreducible k-points. The sums over the Fermi surface are at 300 K, without spin–orbit coupling. The plasma frequency is Drude's, unscreened. All electrons are taken to have one mean free path λ, which isn't calculated. Correlations that make electrons heavier are left out."], "structure": {"cell": {"a": 4.376, "b": 8.879, "c": 5.675}, "sites": [["Ca", "4d", 0, 0.3, 0], ["Rh", "2a", 0, 0, 0.2782], ["Cu", "2a", 0, 0, 0.7299], ["In", "2b", 0, 0.5, 0.5069]], "relaxed_in": "r²SCAN", "starting_structure": "a calculated one from the Open Quantum Materials Database"}, "values": {"plasma_frequency_eV": 4.59, "rms_fermi_velocity_1e5_m_per_s": 5.75, "resistivity_times_mean_free_path_1e-16_ohm_m2": 14.3, "lowest_plasma_frequency_eV": 3.54, "highest_plasma_frequency_eV": 6.13, "resistivity_times_mean_free_path_along_best_axis_1e-16_ohm_m2": 8.94, "resistivity_times_mean_free_path_along_worst_axis_1e-16_ohm_m2": 20.9}, "ground_state": {"method": "r²SCAN", "program": "dft", "energy_above_hull_meV_per_atom": 16, "magnetic_order": "none"}, "notes_on_the_results": {"notes": ["The plasma frequency is 6.13 eV along a, 3.62 along c and 3.54 along b, with a root mean square of 4.59. On their own k-mesh, these sums have 0.54 states per eV and atom at the Fermi level.", "The resistivity times λ is 8.94 × 10⁻¹⁶ Ω m² along a, 20.1 along b and 20.9 along c, with a harmonic mean of 14.3."]}, "run_times": {"this_property": ["r²SCAN single point with band energies, 5 runs (5 atoms, 480 k-points): from 21 s (bands at 136 k-points) to 44 s (bands at 320 k-points) on 4 vCPUs (AMD EPYC), summing to 2.8 min.", "r²SCAN single point with band energies, 2 runs (5 atoms, 480 k-points): 16 s (bands at 911 k-points) and 29 s (bands at 2,158 k-points) on 16 vCPUs (AMD EPYC).", "BoltzTraP2, band interpolation and Boltzmann transport, 4 runs (5 atoms, 3 bands): from 7 s (136 irreducible k-points) to 31 s (2,158 irreducible k-points) on 4 vCPUs (AMD EPYC), summing to 54 s.", "Together these used 27 vCPU-minutes."]}}